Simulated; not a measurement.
{"formula": "SrTiIr2Al", "space_group": "I-4m2", "property": "optical response and colour of a metal", "method": {"name": "r²SCAN", "program": "dft", "known_error": "In our tests on 21 metals, its reflectance near 633 nm missed the measured one by 4 percentage points in the median, but by 19 to 28 in copper, TiN and AuAl₂, and in an earlier test by 38 in VN."}, "notes": ["The spectrum is that of independent particles, without local fields or spin–orbit coupling. The free electrons' damping isn't calculated, but taken as 0.1 eV. The transitions between bands are smeared by 0.1 eV, and their lifetimes, which would smooth peaks and dips, are left out.", "A reflectance is a flat surface's at normal incidence, and the colour is that of its mirror reflection in daylight. They and ε are means over polarisations. The film is free-standing and has that mean ε, and the sunlight is AM1.5G. The sphere is far smaller than the wavelength, and a value for a range is a mean over photon energy. The dip is the lowest clear local minimum from 390 to 750 nm, and its place is only rough.", "The lowest plasmon is taken as the first energy at which ε₁ rises through zero with an ε₂ under 2, or under 5 if that zero is sharp. The strongest peak of energy loss can lie far higher. Over 8 eV ε₁ often grazes zero, so the plasmon can be many eV wide, and another zero could have counted. Its energy hasn't been tested against measurement."], "values": {"unscreened_plasma_energy_of_free_electrons_eV": 3.26, "least_unscreened_plasma_energy_over_polarisations_eV": 2.93, "polarisation_of_plasmon_and_onset": "across c", "lowest_plasmon_eV": 10.88, "interband_onset_eV": null, "reflectance_percent": {"450 nm": 52, "550 nm": 44, "633 nm": 52, "650 nm": 51}, "permittivity_at_633_nm": {"ε1": 4.4, "ε2": 22}, "dip_in_reflectance": {"wavelength_nm": 540, "reflectance_percent": 44}, "interband_ε2": {"0.5 eV": 66, "0.75 eV": 30, "1 eV": 27, "1.25 eV": 23, "1.5 eV": 16, "2 eV": 21, "3 eV": 14, "5 eV": 7.1}, "colour_CIELAB": {"L*": 74, "a*": 6, "b*": -4, "C*": 8}, "sunlight_absorbed_by_an_opaque_piece_percent": 48, "daylight_through_a_10_nm_film_percent": 26, "width_of_hyperbolic_range_eV": 0.0, "absorption_of_a_small_sphere_in_water_um2_per_um3": {"400 to 700 nm": 13, "700 to 1350 nm": 5.7}, "mean_interband_ε2_from_800_to_2500_nm": 29}, "structure": {"cell": {"a": 4.184, "c": 11.112}, "sites": [["Sr", "2a", 0, 0, 0], ["Ti", "2c", 0, 0.5, 0.25], ["Ir", "4e", 0, 0, 0.381], ["Al", "2d", 0, 0.5, 0.75]], "relaxed_in": "r²SCAN", "starting_structure": "a calculated one from the Alexandria database"}, "ground_state": {"method": "r²SCAN", "program": "dft", "energy_above_hull_meV_per_atom": 85, "magnetic_order": "none"}, "notes_on_the_results": {"notes": ["The free electrons' plasma energy is 3.26 eV (3.4 across c and 2.9 along c). The plasmon is given for light polarised across c, where the crystal conducts best. That polarisation's ε₁ first rises through zero at 0.38 eV, but with an ε₂ of 69 that is too damped to count as a plasmon. The lowest zero that is sharp, or has little loss, is the plasmon at 10.88 eV.", "Up to 8 eV, the mean ε₂ of the transitions between bands has local peaks of 68 at 0.5 eV, 21 at 1.9 eV and 22 at 2.6 eV. For light polarised across c, the ε₂ of the transitions between bands is already over 1 at 0.3 eV, the lowest energy that is looked at, so no onset is given. A clear window, in which it stays under 1 just above the plasmon, is looked for only where the plasmon lies under 5 eV.", "At 633 nm, depending on the polarisation, it reflects 49% across c and 57% along c, a contrast of 7 points by the unrounded values.", "Between 0.5 and 5 eV, a small sphere of it in water absorbs with its most prominent peak at 2.16 eV, where its cross-section for each volume is 13 μm² per μm³ and ε is 2.8 + 13i for the polarisation that absorbs most. By 5 eV that cross-section has risen further, to 75. The sphere's plasmon needs ε₁ near −3.5 and a small ε₂.", "From 2.65 eV to 3.79 eV, ε₁ is negative for one polarisation and positive for another, and that is the widest of several such stretches. But to count as hyperbolic it has to be larger in size than ε₂ in both, and no such range is 0.05 eV wide. Within that stretch it comes nearest at 3.67 eV, where ε is 3.1 + 16i across c and −3.7 + 18i along c."]}, "run_times": {"this_property": ["r²SCAN single point with independent-particle optics (5 atoms, 800 k-points, 400-point k-mesh for the optics, 80 bands, k·p interpolation between the k-points): 42 s on 4 vCPUs (AMD EPYC)."]}}